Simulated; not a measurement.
{"formula": "K2LiAlF6", "space_group": "Fm-3m", "property": "infrared spectrum", "method": {"name": "r²SCAN, from the harmonic vibrations at Γ and the Born charges", "program": "dft", "known_error": "In our tests of r²SCAN on 200 measured infrared and Raman lines of 41 crystals, half of the frequencies were within 1.6% and nine in ten within 7%, soft ones worst, but no intensity was compared with a measurement."}, "notes": ["By symmetry, the optical modes are A1g + Eg + 2T2g, seen in Raman spectra alone; 4T1u, seen in infrared spectra alone; and T1g + T2u, seen in neither.", "Only a few kinds of bond are examined in naming a mode's motion, so it may also stretch others.", "The lines are at their harmonic, transverse frequencies. Stability away from Γ wasn't calculated. Intensities are areas, averaged over directions and for a mole of the formula as it's written. A relative one has the largest as 100, and is null where symmetry forbids the line. Only the main shares of the kinetic energy are given.", "The remaining notes are on the crystal's structure and ground state.", "The gap of a halide in r²SCAN is typically 25 to 35% too narrow, by our tests."], "caution": "Some of these results are doubtful; see the notes after them.", "structure": {"cell": {"a": 7.816}, "sites": [["K", "8c", 0.25, 0.25, 0.25], ["Li", "4a", 0, 0, 0], ["Al", "4b", 0.5, 0.5, 0.5], ["F", "24e", 0.2671, 0, 0]], "relaxed_in": "r²SCAN", "starting_structure": "a measured one from the Crystallography Open Database"}, "values": {"infrared_active_lines": 4, "strongest_line_cm-1": 572, "its_intensity_km_per_mol": 975, "total_intensity_km_per_mol": 2613, "highest_polar_longitudinal_frequency_cm-1": 653, "lines": [{"frequency_cm-1": 125, "symmetry": "T1g", "relative_intensity": null, "raman_active": false, "kinetic_energy": "F 100%", "motion": "turns AlF₆ groups"}, {"frequency_cm-1": 161, "symmetry": "T2g", "relative_intensity": null, "raman_active": true, "kinetic_energy": "K 100%"}, {"frequency_cm-1": 175, "symmetry": "T1u", "relative_intensity": 57, "raman_active": false, "kinetic_energy": "K 64%, F 31%"}, {"frequency_cm-1": 236, "symmetry": "T2u", "relative_intensity": null, "raman_active": false, "kinetic_energy": "F 100%", "motion": "bends AlF₆ groups"}, {"frequency_cm-1": 275, "symmetry": "T1u", "relative_intensity": 95, "raman_active": false, "kinetic_energy": "Li 93%"}, {"frequency_cm-1": 338, "symmetry": "T2g", "relative_intensity": null, "raman_active": true, "kinetic_energy": "F 100%", "motion": "bends AlF₆ groups"}, {"frequency_cm-1": 356, "symmetry": "Eg", "relative_intensity": null, "raman_active": true, "kinetic_energy": "F 100%", "motion": "stretches Al–F antisymmetrically"}, {"frequency_cm-1": 387, "symmetry": "T1u", "relative_intensity": 16, "raman_active": false, "kinetic_energy": "F 78%, Al 20%", "motion": "bends AlF₆ groups"}, {"frequency_cm-1": 541, "symmetry": "A1g", "relative_intensity": null, "raman_active": true, "kinetic_energy": "F 100%", "motion": "stretches Al–F symmetrically"}, {"frequency_cm-1": 572, "symmetry": "T1u", "relative_intensity": 100, "raman_active": false, "kinetic_energy": "Al 61%, F 36%", "motion": "stretches Al–F antisymmetrically"}]}, "ground_state": {"method": "r²SCAN", "program": "dft", "energy_above_hull_meV_per_atom": 0, "magnetic_order": "none"}, "notes_on_the_results": {"notes": ["The second strongest line, at 275 cm⁻¹, is 95% as strong as the strongest, so a small error could make them change places.", "The Born charges, as means over directions and each element's atoms, are 1.18 for K, 1.14 for Li, 2.76 for Al and −1.04 for F. A flat surface's strongest phonon polariton, at which the permittivity is −1, lies at 622 cm⁻¹."]}, "run_times": {"this_property": ["r²SCAN DFPT Γ-point phonons, permittivity and Born charges with their ground state (10 atoms, 4×4×4 k-mesh, further k-points of its own for the field's response): 27 s on 4 vCPUs (AMD EPYC)."]}}